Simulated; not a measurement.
{"formula": "Ga2SnO4", "space_group": "Ama2", "property": "surface energy and band edges", "of": {"face": "(0 1 1)", "terminations": ["Sn, with 2 O at 0.29 Å beneath it as cut", "Ga2O2, with O at 0.63 Å beneath it as cut"]}, "method": {"name": "r²SCAN on a slab", "program": "dft"}, "notes": ["The cut breaks 4.4 Ga–O (1.84 Å) and 4.4 Sn–O (2.23 Å) bonds per nm², for the two new faces together.", "The slab's two sides differ, so its energy and stress are their means, and any pair of numbers is in the order of the terminations.", "The slab is bare and stoichiometric. A learned potential (PET-OMat) chose its cut.", "The values leave out spin–orbit coupling.", "The remaining notes are on the crystal's structure and ground state.", "The gap in r²SCAN is typically 20 to 30% too narrow, by our tests."], "caution": "Some of these results are doubtful; see the notes after them.", "structure": {"cell": {"a": 8.456, "b": 9.568, "c": 5.162}, "sites": [["Ga", "8c", 0.0514, 0.1704, 0], ["Sn", "4b", 0.25, 0.0469, 0.4752], ["O", "4a", 0, 0, 0.1324], ["O", "4b", 0.25, 0.1855, 0.158], ["O", "8c", 0.07, 0.1895, 0.647]], "relaxed_in": "r²SCAN", "starting_structure": "a calculated one, made by putting other elements into a structure from the Materials Project or the Crystallography Open Database and relaxing it with the learned potential PET-OMat", "slab": {"atoms": 70, "thickness_A": 22.7, "surface_cell": {"a": 5.44, "b": 8.46, "gamma": 90.0}}}, "values": {"mean_surface_energy_J_per_m2": null, "ionisation_energy_eV": null, "electron_affinity_eV": null}, "ground_state": {"method": "r²SCAN", "program": "dft", "energy_above_hull_meV_per_atom": 69, "magnetic_order": "none"}, "notes_on_the_results": {"notes": ["As cut, the slab has an electric field inside, from a polar cut or from charge that passes between its sides, and it wasn't relaxed. Another termination of this face needn't have one. Such a field tilts a slab's levels, and makes its energy depend on its thickness. So its figures are unreliable, and none is given as a value."], "on_the_method": {"known_error": "None applies, since it gives no value."}}, "run_times": {"this_property": ["The learned potential PET-OMat, first guess at the structure, which DFT may not use (14 atoms): 8 s on 4 vCPUs (Intel Xeon).", "The learned potential PET-OMat, screening and relaxations of candidate slabs, 4 runs (at most 128 atoms): from 92 s (1 face) to 13 min (13 faces) on 16 vCPUs (AMD EPYC), summing to 21 min.", "r²SCAN single point, 13 runs (cell with vacuum): from 13 s (56 atoms, 6 k-points) to 3.4 min (70 atoms, 70 k-points) on 16 vCPUs, summing to 13 min.", "r²SCAN single point, 12 runs: from 8 s (14 atoms, 72 k-points) to 3.1 min (56 atoms, 12 k-points, cell with vacuum) on 4 vCPUs, summing to 9.2 min.", "r²SCAN relaxation in a fixed cell, 3 runs (cell with vacuum): from 56 s (28 atoms, 12 k-points, 6 steps) to 1.8 min (42 atoms, 8 k-points, 8 steps) on 4 vCPUs, summing to 4.2 min.", "r²SCAN relaxation in a fixed cell, 7 runs (cell with vacuum): from 29 s (42 atoms, 12 k-points, 6 steps) to 4.4 min (140 atoms, 4 k-points, 10 steps) on 16 vCPUs (Intel Xeon), summing to 10 min.", "r²SCAN single point with band energies, 5 runs (cell with vacuum): from 47 s (42 atoms, 16 k-points, bands at 38 k-points) to 5.5 min (140 atoms, 8 k-points, bands at 13 k-points) on 16 vCPUs (Intel Xeon), summing to 13 min.", "r²SCAN single point with band energies, 2 runs (14 atoms, bands at 1 k-point): 5 s (32 k-points) and 6 s (48 k-points) on 4 vCPUs (AMD EPYC).", "HSE06 single point (14 atoms, 32 k-points): 13 s on 16 vCPUs (AMD EPYC).", "HSE06 single point, 5 runs (cell with vacuum): from 55 s (28 atoms, 9 k-points) to 4.4 min (84 atoms, 3 k-points) on 16 vCPUs (Intel Xeon), summing to 10 min.", "Together these used 19 vCPU-hours.", "These runs were for 6 cuts of its faces together."]}}